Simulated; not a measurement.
{"formula": "C17H20ClN", "space_group": "P2_1", "property": "spin–orbit splittings at the band edges", "method": {"name": "r²SCAN with spin–orbit coupling", "program": "dft", "known_error": "In our tests on 11 semiconductors with no atom heavier than tellurium, r²SCAN's split-off energies were typically 5% under the measured ones (in Carrier and Wei, arXiv:cond-mat/0403409), while its gaps are usually too narrow, and its spin splittings have had only one test against measurement (Sakano et al., arXiv:1205.3005)."}, "notes": ["The bands, and so the gap, were made self-consistent with spin–orbit coupling, with no atom moved.", "Coordinates of k are in the reciprocal axes of the conventional cell.", "The remaining notes are on the crystal's structure and ground state.", "In a crystal of molecules, the gap in r²SCAN+rVV10 was typically 35 to 45% narrower than by G₀W₀ in our tests."], "values": {"r²SCAN_gap_without_the_coupling_eV": 3.78, "r²SCAN_gap_with_the_coupling_eV": 3.78, "valence_top_at": "zone-boundary point k = (0.5, 0, 0)", "conduction_bottom_at": "near k = (0.5, 0.25, 0)", "valence_spin_splitting_meV": 0, "valence_spin_splitting_coefficient_α_eV_Å": "under 0.05", "conduction_spin_splitting_meV": 0}, "structure": {"cell": {"a": 9.469, "b": 7.043, "c": 11.817, "beta": 111.99}, "sites": [["C", "2a", 0.0073, 0.0072, 0.3172], ["C", "2a", 0.0466, 0.6921, 0.4047], ["C", "2a", 0.0704, 0.1899, 0.29], ["C", "2a", 0.0911, 0.1016, 0.0984], ["C", "2a", 0.104, 0.8558, 0.3722], ["C", "2a", 0.1084, 0.1767, 0.618], ["C", "2a", 0.1475, 0.4898, 0.7066], ["C", "2a", 0.1948, 1, 0.0481], ["C", "2a", 0.2055, 0.3258, 0.6744], ["C", "2a", 0.2109, 0.057, 0.9408], ["C", "2a", 0.2702, 0.3237, 0.2345], ["C", "2a", 0.2762, 0.8419, 0.1105], ["C", "2a", 0.3076, 0.9581, 0.897], ["C", "2a", 0.3726, 0.7438, 0.0672], ["C", "2a", 0.3895, 0.8026, 0.9605], ["C", "2a", 0.4108, 0.312, 0.352], ["C", "2a", 0.4839, 0.6508, 0.6469], ["H", "2a", 0.0002, 0.005, 0.0981], ["H", "2a", 0.0236, 0.7874, 0.7597], ["H", "2a", 0.0348, 0.2224, 0.0397], ["H", "2a", 0.1222, 0.5762, 0.4494], ["H", "2a", 0.1357, 0.2589, 0.3771], ["H", "2a", 0.1526, 0.0487, 0.5924], ["H", "2a", 0.1479, 0.1789, 0.8904], ["H", "2a", 0.2096, 0.4586, 0.2305], ["H", "2a", 0.2249, 0.8692, 0.3908], ["H", "2a", 0.2227, 0.6065, 0.7507], ["H", "2a", 0.2639, 0.7974, 0.1942], ["H", "2a", 0.3077, 0.3224, 0.1574], ["H", "2a", 0.3268, 0.3142, 0.695], ["H", "2a", 0.3189, 0.0039, 0.8132], ["H", "2a", 0.3793, 0.3061, 0.4318], ["H", "2a", 0.3827, 0.6504, 0.5632], ["H", "2a", 0.4352, 0.6219, 0.1168], ["H", "2a", 0.4667, 0.7263, 0.9282], ["H", "2a", 0.4492, 0.6615, 0.725], ["H", "2a", 0.4552, 0.0169, 0.3462], ["N", "2a", 0.1728, 0.16, 0.2252], ["Cl", "2a", 0.5137, 0.5362, 0.3694]], "relaxed_in": "r²SCAN+rVV10", "starting_structure": "a measured one from the Crystallography Open Database"}, "ground_state": {"method": "r²SCAN+rVV10", "program": "dft", "energy_above_hull_meV_per_atom": 172, "magnetic_order": "none"}, "notes_on_the_results": {"notes": ["Without the coupling, neither edge is a threefold level that lies clear of the other bands, so no split-off energy is given.", "Spins at the valence edge: the band's two branches lie within 1 meV of each other. Near the zone-boundary point k = (0.5, 0, 0) they have no splitting that is linear in k, or one with a coefficient under 0.05 eV Å.", "Spins at the conduction edge: the band's two branches lie within 1 meV of each other. The edge is a valley away from the k-points at which time reversal makes them meet, so it has no linear coefficient.", "The remaining notes are on the crystal's structure and ground state.", "Its volume ends 5% smaller than in the measured structure from which it began. The calculation leaves out thermal and zero-point expansion."]}, "run_times": {"this_property": ["r²SCAN single point, 2 runs (78 atoms): 11 s (18 k-points) and 48 s (60 k-points) on 16 vCPUs.", "r²SCAN single point with band energies, 3 runs (78 atoms, 18 k-points): from 21 s (bands at 23 k-points) to 56 s (bands at 61 k-points) on 16 vCPUs, summing to 1.7 min.", "r²SCAN+SOC single point with band energies (78 atoms, 18 k-points, with a search for the band edges over many further k-points): 3.2 min on 16 vCPUs (AMD EPYC).", "Together these used 94 vCPU-minutes."]}}